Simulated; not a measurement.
{"formula": "YSc9Zr2", "space_group": "P4/mmm", "property": "relaxed structure and formation energy", "method": {"name": "r²SCAN", "program": "dft", "known_error": "On alloys and other crystals with few anions or none in our tests, it missed measured formation enthalpies by 0.05 eV per atom and volumes by 1.5% on average. Its competing phases and elements may have used any of our builds. Put on one zero, their energies agreed within 0.13 meV per atom in nine of ten, but about one magnetic run in fifty ended in another state."}, "notes": ["A learned potential took the relaxation's first steps, and DFT finished it. No distortion of lower symmetry was looked for, except any that an order of spins or orbitals brings, so the crystal may be unstable against one.", "The hull is built from a list of measured and predicted phases of these elements, in the same method. Most of those were relaxed by a learned potential and then loosely by DFT, which in a few left the potential's cell as it was.", "In our tests the cohesive energies of 22 transition metals missed by 0.4 eV per atom on average, and a compound carries its elements' errors in proportion.", "The states at the Fermi level are averaged over about 0.1 eV.", "A label such as Sc1 counts that element's sites, in the structure's order.", "The formation energy is relative to hcp Y (ferromagnetic in r²SCAN, unlike the real metal; the moments lower that metal by about 40 meV per Y atom), hcp Sc (ferromagnetic in r²SCAN, unlike the real metal; the moments lower that metal by about 40 meV per Sc atom) and ω-Zr (lower in r²SCAN than its usual form).", "Our list of phases has no other structure of this formula, so none was compared.", "r²SCAN can give a metal moments that are too large, or that the real one lacks, and can choose the wrong order."], "caution": "Some of these results are doubtful; see the notes after them.", "values": {"formation_energy_eV_per_atom": 0.077, "energy_above_hull_meV_per_atom": 81, "cohesive_energy_eV_per_atom": 4.24, "band_gap_eV": 0.0, "states_at_fermi_level_per_eV_per_atom": 0.85, "unenhanced_sommerfeld_coefficient_mJ_per_K2_per_mol_of_atoms": 2.0, "density_g_per_cm3": 3.68, "volume_Å3_per_atom": 25.4, "magnetic_order": "antiferromagnetic", "kind_of_order_is_decided_in_this_method": true, "net_moment_μB_per_formula_unit": 0.0, "dimensions_of_bonding": 3, "is_polar": false, "nearest_neighbours_Å": {"Sc–Zr": 3.19, "Sc–Sc": 3.2, "Y–Sc": 3.34}, "neighbours": {"Y": "12 Sc (4 at 3.34 and 8 at 3.41 Å) [cuboctahedron]", "Sc1": "4 Y at 3.34 Å and 8 Sc at 3.41 Å [cuboctahedron]", "Sc2": "8 Sc (4 at 3.24 and 4 at 3.34 Å) and 4 Zr at 3.25 Å [cuboctahedron]", "Sc3": "8 Sc (4 at 3.20 and 4 at 3.24 Å) and 4 Zr at 3.34 Å [cuboctahedron]", "Sc4": "2 Zr at 3.19 Å, 8 Sc (2 at 3.20, 4 at 3.34 and 2 at 3.41 Å) and 2 Y at 3.41 Å [cuboctahedron]", "Zr": "12 Sc (4 at 3.19, 4 at 3.25 and 4 at 3.34 Å) [cuboctahedron]"}, "lowest_mixture_of_other_formulas": [{"formula": "Sc", "share_of_atoms": 0.729}, {"formula": "ScZr8", "space_group": "P6/mmm", "share_of_atoms": 0.188, "formation_energy_eV_per_atom": -0.02, "structure_is_by_analogy": true}, {"formula": "Y", "share_of_atoms": 0.083}], "energy_above_that_mixture_meV_per_atom": 81}, "structure": {"cell": {"a": 4.724, "c": 13.654}, "sites": [["Y", "1a", 0, 0, 0], ["Sc", "1c", 0.5, 0.5, 0], ["Sc", "2e", 0, 0.5, 0.5], ["Sc", "2h", 0.5, 0.5, 0.3379], ["Sc", "4i", 0, 0.5, 0.1798], ["Zr", "2g", 0, 0, 0.3367]], "relaxed_in": "r²SCAN", "before_relaxation": {"source": "a calculated one from the Alexandria database", "space_group": "P4/mmm", "cell": {"a": 4.608, "c": 13.913}, "sites": [["Y", "1a", 0, 0, 0], ["Sc", "1c", 0.5, 0.5, 0], ["Sc", "2e", 0, 0.5, 0.5], ["Sc", "2h", 0.5, 0.5, 0.3374], ["Sc", "4i", 0, 0.5, 0.1778], ["Zr", "2g", 0, 0, 0.3347]]}}, "notes_on_the_results": {"notes": ["In its magnetic order, a distortion shifts atoms by up to 0.08 Å, which is averaged out in the structure that is given."]}, "run_times": {"relaxation_and_ground_state": ["The learned potential PET-MAD, first guess at the structure, which DFT may not use (12 atoms): 14 s on 4 vCPUs (AMD EPYC).", "r²SCAN single point, 6 runs (12 atoms): from 12 s (128 k-points, light settings) to 59 s (128 k-points, spin-polarised, light settings) on 4 vCPUs (AMD EPYC), summing to 3.6 min.", "r²SCAN single point, 9 runs (spin-polarised): from 27 s to 1.9 min (both of those: 24 atoms, 64 k-points, light settings) on 16 vCPUs (AMD EPYC), summing to 9.4 min.", "r²SCAN relaxation, 3 runs (spin-polarised): from 53 s (12 atoms, 128 k-points, 8 steps) to 68 s (24 atoms, 60 k-points, 5 steps) on 16 vCPUs (AMD EPYC), summing to 3.1 min.", "r²SCAN single point (24 atoms, 64 k-points, spin-polarised, light settings): 5.7 min on 16 vCPUs (AMD EPYC).", "r²SCAN single point with band energies (24 atoms, 144 k-points, bands at 62 k-points, spin-polarised): 1.9 min on 16 vCPUs (AMD EPYC).", "Together these used 5.6 vCPU-hours."]}}